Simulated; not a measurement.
{"formula": "Tl3Pm2AcTe6", "space_group": "C2/m", "property": "band gap", "method": {"name": "HSE06, without phonons or spin–orbit coupling, but for the values that name the coupling", "program": "our DFT code", "known_error": "In our tests on six semiconductors with 4f electrons in the core, HSE06's gap was narrower than the measured one, mostly an edge of absorption, by 0.35 eV on average and by up to 0.6."}, "notes": ["Real 4f levels can lie within the gap, and absorb light below it.", "Coordinates of k are in the reciprocal axes of the conventional cell.", "The remaining notes are on the crystal's structure and ground state.", "Pm is calculated as trivalent, with its 4f electrons held in the core, so their moment and levels are left out. Its PAW file is pslibrary's, regenerated with an added f projector that was set by agreement with VASP.", "The ground state's values with spin–orbit coupling are our DFT code's without it, plus the changes that VASP finds in r²SCAN, since our DFT code can't add it with our PAW files that hold 4f electrons in the core."], "caution": "The crystal's structure or ground state is in some doubt; see the notes after the results.", "structure": {"cell": {"a": 7.967, "b": 13.785, "c": 8.481, "beta": 108.23}, "sites": [["Tl", "2a", 0, 0, 0], ["Tl", "4g", 0, 0.3372, 0], ["Pm", "4h", 0, 0.1672, 0.5], ["Ac", "2d", 0, 0.5, 0.5], ["Te", "4i", 0.2272, 0, 0.7225], ["Te", "8j", 0.249, 0.3267, 0.7265]], "relaxed_in": "r²SCAN+rVV10", "starting_structure": "a calculated one from the Alexandria database"}, "values": {"band_gap_eV": 1.19, "gap_type": "indirect", "valence_top_at": "zone-boundary point k = (0, 0, 0.5)", "conduction_bottom_at": "zone-boundary point k = (0.5, 0.5, −0.5)", "least_direct_gap_eV": 2.02, "least_direct_gap_at": "zone-boundary point k = (0, 0, 0.5)", "band_gap_with_spin_orbit_eV": 1.08, "least_direct_gap_with_spin_orbit_eV": 1.83}, "ground_state": {"method": "r²SCAN+rVV10", "program": "our DFT code", "energy_above_hull_meV_per_atom": 13, "band_gap_eV": 0.96, "band_gap_with_spin_orbit_eV": 0.85, "magnetic_order_without_4f_moments": "none"}, "notes_on_the_results": {"notes": ["The gap with spin–orbit coupling is HSE06's, less the 0.11 eV that the coupling takes from the gap in VASP's r²SCAN on this structure. That is only an estimate, and may be too wide, since VASP's band edges weren't searched for. The least direct gap with it is estimated in the same way. The coupling can't be added in our DFT code, since our PAW files with 4f electrons in the core are only scalar-relativistic.", "The remaining notes are on the crystal's structure and ground state.", "The ground state's band edges weren't searched for again with spin–orbit coupling, so its gap with that may be too wide."]}, "run_times": {"this_property": ["Our DFT code, HSE06 single point with band energies (12 atoms, 30 k-points, bands at 5 k-points): 4.8 min on 32 vCPUs (Intel Xeon)."]}}